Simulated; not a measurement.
{"step": "AlBr3* → AlBr2* + Br*", "face": "Mo(110)", "about": "Part of a network of reactions for the thermal atomic layer deposition of Mo on itself. The slab was cut from the crystal at rev-vdW-DF2's lattice (a = 3.149 Å), and is 6.7 Å thick, with its lowest 50% of atoms held. In rev-vdW-DF2's tests of this slab with Cl, CO and an adatom, a finer k-mesh than the energies' moved an energy of adsorption by up to 0.03 eV (1.5%), a wider cell (where the site was the same) by 0.02 eV (0.8%), and more held layers by 0.02 eV (0.9%), where the percentages are of those energies' mean size. ", "method": "Plane-wave PAW DFT in our DFT code. rev-vdW-DF2 made the structures and vibrations, from starts that learned potentials proposed, and r²SCAN+rVV10, optB88-vdW and RPBE are single points on those structures. optB88-vdW is close kin to rev-vdW-DF2, so their agreement shows little, and RPBE has no dispersion, so it binds large fragments too weakly. A star marks what is adsorbed. Each fragment is alone in its cell on a clean face, where a film that grows is crowded and rough. Energies are electronic, with no zero-point energy unless they say so. The slab is Mo64, with its lowest 32 atoms held, in a cell of 1.12 nm² by 25 Å, with a dipole correction. Its k-mesh is 2×2 shifted for structures and 3×3 for energies, which are extrapolated from a Gaussian smearing of 0.2 eV. Each energy had a search for lower electronic states. rev-vdW-DF2's also tested for a magnet, and the other methods have spin only where it found one. Wavenumbers are with the slab held still, so by the reduced mass the stretch of a bond to one of its atoms is too low, by up to about half where that atom is much the lighter. Reactants and products are each at their lowest found, and apart, from runs that aren't among those timed here. Free molecules and solids were relaxed in rev-vdW-DF2 too, in cells and meshes of their own, and each method has one cutoff for them and the slab. Atoms count as bonded within 1.22 times the sum of their covalent radii plus 0.1 Å, and hollows of different stacking aren't told apart.", "search": "The learned potential PET-MAD began 18 scans and 40 guesses with the bonds half made, and refined the lowest, which it also tried at 24 other places. Another learned potential climbed from 32 copies of the lowest tops. DFT tried 1 of the lowest paths, and a lower one may exist. Moves between sites and conformers are taken to be faster than the step. One calculator jumped between all these structures, which is the likely cause of any warning on its trajectory's energy.", "known_errors": ["Against 15 barriers of small molecules on Ru, Rh, Ir and NiAl, derived from measurements (three are those of functionals that match molecular beams, one of them RPBE), the mean absolute error was 0.41 eV (46% of the mean size) in rev-vdW-DF2, 0.50 (55%) in r²SCAN+rVV10, 0.35 (39%) in optB88-vdW and 0.16 (18%) in RPBE. On average rev-vdW-DF2 put the 7 from the gas 0.56 eV (77%) too low, the 5 splittings on the surface 0.29 eV (31%) too low and the 3 recombinations 0.28 eV (22%) too high. In rev-vdW-DF2, 29 differences between them of over 0.2 eV (0.87 on average) were 58% off, and 86% had the right sign. So rev-vdW-DF2 missed our pass mark (0.2 eV and 25%, with differences under 50% off and 85% right in sign). RPBE met it. Trends between faces are barely tested. No measured case had a halogen, a precursor or a large ligand, or was on Mo or a silicide.", "In all 26 whole reactions that were checked against tabulated enthalpies (of metal halides, carbonyls and RuO₄), all four methods put the way from the gaseous precursor to the film too far uphill, by a mean 1.6 to 1.9 eV a molecule (47% to 57% of the mean size). Their spread doesn't show this error, and how it's shared among the steps is unknown.", "A random 162 steps were searched again on PET-MAD alone, about three times as hard and from another seed. In rev-vdW-DF2 its top was over 0.1 eV lower (about 14% of a typical barrier) in 24, and that much higher in 11. Only 10 of the lower ones were converged saddles that lead to the products, and those were at most 0.5 eV lower.", "As a test of the program alone, VASP made r²SCAN+rVV10 single points on the same structures for 1099 steps of smaller fragments without spin. Its barriers differed from our DFT code's by a mean 0.004 eV (0.6% of their mean size), and by at most 0.03."], "outcome": "On the lowest proposed path DFT found no saddle, and its start relaxed straight to the products. The top is no stationary point: DFT relaxed it with its reacting coordinates held where PET-MAD's path was highest, and with springs on any other bond within the adsorbate that was about to part.", "top_above_the_free_molecule_eV": {"rev-vdW-DF2": -2.86, "r²SCAN+rVV10": -3.16, "optB88-vdW": -2.81, "RPBE": -1.57, "range": "1.59 eV, 61% of their mean size (0.35 eV without RPBE)", "signs": "agree"}, "rates": {"about": "By transition-state theory, at kT/h over the highest in free energy of the top and the two sides, with no tunnelling, diffusion or count of equivalent paths. Where two fragments meet, a constant is per site, and is to be multiplied by both coverages. The adsorbate's atoms vibrate harmonically on a rigid slab, with imaginary modes and those under 50 cm⁻¹ raised to that, which understates the entropy of what is loosely bound.", "°C": [200, 300, 400], "backward": {"rev-vdW-DF2_zero_point_change_to_the_top_eV": 0.0, "rev-vdW-DF2_prefactor_over_the_top_at_300_°C_per_s": "1.8e+12", "log10_rate_constant_per_s": {"rev-vdW-DF2": [7.5, 8.3, 8.9], "r²SCAN+rVV10": [7.9, 8.7, 9.2], "optB88-vdW": [7.6, 8.4, 9.0], "RPBE": [7.3, 8.2, 8.8], "range": [0.6, 0.5, 0.4], "range_without_RPBE": [0.4, 0.4, 0.3]}}}, "in_rev-vdW-DF2": {"apart": {"AlBr2*": "Al to 4 Mo; Br to 1 Mo (×2)", "Br*": "Br to 3 Mo"}, "along_the_path": {"top": {"eV_against_the_top_on_the_structures_mesh": 0.0, "parting_Al1–Br4_Å": 2.45, "bonded": "Al to 3 Mo; Br to 1 Mo (×3)"}, "after": {"eV_against_the_top_on_the_structures_mesh": -0.9, "parting_Al1–Br4_Å": 3.49, "bonded": "Al to 3 Mo; Br to 3 Mo (×2)"}}, "at_the_top": {"bonds_to_the_slab_Å": {"Al1–Mo(s)": [2.67, 2.69, 2.72], "Br2–Mo(s)": [2.91], "Br3–Mo(s)": [2.83], "Br4–Mo(s)": [2.8]}, "own_bonds_Å": {"Al1–Br2": 2.39, "Al1–Br3": 2.4, "Al1–Br4": 2.45}, "bader_charge_e": -0.47, "bader_charges_e": {"Al1": 1.58, "Br2": -0.69, "Br3": -0.69, "Br4": -0.67}, "work_function_eV": {"clean": 4.84, "with_it": 4.61}, "d_band_centre_of_the_bonded_atoms_when_clean_eV": -0.21, "largest_move_of_a_slab_atom_Å": 0.08, "wavenumbers_cm-1": "18 27 32 49 53 70 86 97 143 289 320 339", "structure_Å": "Al1 0.00 0.00 2.10; Br2 -1.80 1.32 2.94; Br3 -0.13 -2.30 2.78; Br4 2.23 0.84 2.65; Mo(s) 1.32 1.00 0.01; Mo(s) -0.57 -1.68 0.05; Mo(s) -1.47 0.97 0.07"}}, "notes": ["AlBr3* has no energy, as it relaxed to AlBr* + 2 Br*.", "No barrier was sought between the gas and its adsorbed state."], "run_times": ["a search for a fragment's poses with the learned potential PET-MAD (68 atoms): 429 s on 16 vCPUs (AMD EPYC).", "a search for a step's saddles with the learned potential PET-MAD (68 atoms): 558 s on 16 vCPUs (AMD EPYC).", "rev-vdW-DF2 search for a saddle and its ends in our DFT code, with the learned potential PET-MAD choosing the steps, 2 runs (68 atoms): 501 to 1,535 s each on 16 vCPUs (AMD EPYC).", "rev-vdW-DF2 relaxation of a slab in our DFT code (64 atoms): 29 s on 16 vCPUs (AMD EPYC).", "rev-vdW-DF2 single point on a slab in our DFT code, with a search for lower electronic states, 3 runs (64 to 68 atoms): 20 to 521 s each on 16 vCPUs (AMD EPYC, Intel Xeon).", "r²SCAN+rVV10 single point on a slab in our DFT code, with a search for lower electronic states, 2 runs (64 to 68 atoms): 137 to 166 s each on 16 vCPUs (AMD EPYC).", "optB88-vdW single point on a slab in our DFT code, with a search for lower electronic states, 2 runs (64 to 68 atoms): 41 to 104 s each on 16 vCPUs (AMD EPYC, Intel Xeon).", "RPBE single point on a slab in our DFT code, with a search for lower electronic states, 2 runs (64 to 68 atoms): 45 to 50 s each on 16 vCPUs (AMD EPYC, Intel Xeon).", "searches for saddles and their ends with a learned potential, and not DFT (68 atoms): 23 s on one shared H100.", "rev-vdW-DF2 force constants of an adsorbate by finite differences in our DFT code (68 atoms): 236 s on 16 vCPUs (AMD EPYC)."]}